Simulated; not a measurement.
{"formula": "Y2Fe17", "space_group": "R-3m", "property": "magnetocrystalline anisotropy and orbital moments", "method": {"name": "r²SCAN with spin–orbit coupling, in the projected form, by second variation, summed by tetrahedra, without the spins' canting", "program": "dft", "known_error": "On 20 ferromagnetic metals in our tests, given their measured structures and orders, it had the measured easy direction for 16 and the anisotropy constant within a factor of two for 10, but another order can reverse its sign. r²SCAN has no unique form for spins that can tilt. On 60 random magnets with small cells, in the DFT code but with smearing, older PAW data and coarser k-meshes, the spin–orbit part in its multicollinear form, which we trust less, differed from the projected form's by a median of 21%, and had the other sign for 6."}, "notes": ["The anisotropy field is 2K/M, the magnetic hardness is √(K/μ₀M²), and the bound on the energy product is for a coercivity as large as that field.", "The anisotropy is for 0 K, and includes the dipolar energy. We haven't tested the orbital moments against measurements.", "An element's sites are numbered as they come in the structure.", "The remaining notes are on the crystal's structure and ground state.", "r²SCAN puts the magnetic metals Cr, Fe and Co too low in energy beside many of their compounds, so one that has been made can seem unstable, most of all where that element is among its competing phases.", "r²SCAN can give a metal moments that are too large, or that the real one lacks, and can choose the wrong order."], "structure": {"cell": {"a": 8.559, "c": 12.355}, "sites": [["Y", "6c", 0, 0, 0.3397], ["Fe", "6c", 0, 0, 0.0966], ["Fe", "9d", 0.5, 0, 0.5], ["Fe", "18f", 0.2925, 0, 0], ["Fe", "18h", 0.1663, 0.8337, 0.1784]], "relaxed_in": "r²SCAN", "starting_structure": "a calculated one from the Materials Project"}, "values": {"anisotropy_constant_MJ_per_m3": 0.17, "anisotropy_energy_meV_per_magnetic_atom": 0.016, "easy_axis": "c", "direction_is_clear_of_the_k_point_error": true, "anisotropy_field_T": 0.22, "magnetic_hardness_parameter": 0.24, "bound_on_the_energy_product_kJ_per_m3": 295, "spin_magnetisation_T": 1.92, "orbital_moments_μB": {"spins along c": {"Y": -0.009, "Fe1": 0.04, "Fe2": 0.037, "Fe3": 0.044, "Fe4": 0.045}, "spins along a": {"Y": -0.007, "Fe1": 0.045, "Fe2": 0.038, "Fe3": 0.041, "Fe4": 0.043}}}, "measured": ["Measured on Y2Fe17 (phase not stated): magnetic anisotropy constant -0.4 MJ/m³.", "Measured on Y2Fe17 (Th2Ni17 type, P63/mmc): magnetic anisotropy constant -0.4 MJ/m³.", "Measured: saturation moment per atom 1.768 μB (powder, 4.2 K, vibrating sample magnetometer).", "Measured: saturation moment per atom 1.79 μB (Th2Zn17 type)."], "ground_state": {"method": "r²SCAN", "program": "dft", "energy_above_hull_meV_per_atom": 12, "magnetic_order": "ferromagnetic"}, "notes_on_the_results": {"notes": ["Spin–orbit coupling is added to the collinear state by second variation. In r²SCAN the spin moments within atomic spheres are Y −0.39, Fe1 2.92, Fe2 2.60, Fe3 2.81, Fe4 2.80 μB. The magnetic atoms are taken to be those of Fe1, Fe2, Fe3 and Fe4.", "The easy axis is c. Spins at right angles to it, along a, cost 0.0160 meV per magnetic atom more, so K = 0.167 MJ/m³, to within about 0.007 from the k-points and how they are summed.", "In meV per magnetic atom, the energy along a less that along c is made of +0.0048 from spin–orbit coupling in second variation with smearing, +0.0013 from removing the smearing and +0.0099 from the dipolar fields between the atoms (without a sample's shape). Half the change in each element's spin–orbit energy is Y −0.0034, Fe +0.0076. That splits what two elements cause together equally between them, and would add up to the first part if second order were exact.", "Orbital moments are means over a site's atoms, projected on orthogonalised (Löwdin) atomic orbitals, in second variation, and positive where parallel to the atom's spin.", "The dipolar part is summed over the spin density of the run without spin–orbit coupling. It leaves out each atom's field on itself, taking an atom to be all the points that lie nearest to it. With touching spheres as the atoms, it would be +0.0104 meV per magnetic atom, in place of +0.0099.", "In its projected form, r²SCAN sees the spin density only along the direction that is being tested, so a tilt of the spins away from that direction has no exchange field. Symmetry lets the spins cant when they lie along some of these directions. The projected form leaves out the energy of that canting, which can exceed the whole anisotropy, and reverse its sign.", "The finest k-mesh has 1,400 points. The directions' energies are summed on it by tetrahedra, which have no smearing but converge more slowly with the k-mesh. The density, the spin and orbital moments and the elements' shares have a Gaussian smearing of 0.1 eV. The PAW data and the cutoff, of 561 eV, are the defaults of the DFT code."]}, "run_times": {"this_property": ["r²SCAN single point (19 atoms, 175 k-points, spin-polarised): 31 s on 8 vCPUs (Intel Xeon).", "NumPy and SciPy, dipolar sum over the spin density: 10 s on 8 vCPUs (Intel Xeon).", "r²SCAN single point with force-theorem magnetic anisotropy, continued from the converged state (19 atoms, 175 k-points, 1,400-point k-mesh for the non-self-consistent bands, spin-polarised): 6.8 min on 8 vCPUs (Intel Xeon).", "Together these used 59 vCPU-minutes."]}}